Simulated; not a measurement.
{"formula": "CaMg3Au4", "space_group": "P4/mmm", "property": "relaxed structure and formation energy", "method": {"name": "r²SCAN", "program": "dft", "known_error": "On alloys and other crystals with few anions or none in our tests, it missed measured formation enthalpies by 0.05 eV per atom and volumes by 1.5% on average. Its competing phases and elements may have used any of our builds. Put on one zero, their energies agreed within 0.13 meV per atom in nine of ten, but about one magnetic run in fifty ended in another state."}, "notes": ["A learned potential took the relaxation's first steps, and DFT finished it. No distortion of lower symmetry was looked for, except any that an order of spins or orbitals brings, so the crystal may be unstable against one.", "The values with spin–orbit coupling rest on a further run, with no atom moved. All the others leave it out.", "The hull is built from a list of measured and predicted phases of these elements, in the same method. Most of those were relaxed by a learned potential and then loosely by DFT, which in a few left the potential's cell as it was.", "In our tests the cohesive energies of 22 transition metals missed by 0.4 eV per atom on average, and a compound carries its elements' errors in proportion.", "The states at the Fermi level are averaged over about 0.1 eV.", "A label such as Mg1 counts that element's sites, in the structure's order.", "The formation energy is relative to fcc Ca, hcp Mg and fcc Au.", "Our list of phases has no other structure of this formula, so none was compared."], "structure": {"cell": {"a": 4.753, "c": 6.765}, "sites": [["Ca", "1a", 0, 0, 0], ["Mg", "1b", 0, 0, 0.5], ["Mg", "1c", 0.5, 0.5, 0], ["Mg", "1d", 0.5, 0.5, 0.5], ["Au", "4i", 0, 0.5, 0.2721]], "relaxed_in": "r²SCAN", "before_relaxation": {"source": "a calculated one from the Alexandria database", "space_group": "P4/mmm", "cell": {"a": 4.777, "c": 6.888}, "sites": [["Ca", "1a", 0, 0, 0], ["Mg", "1b", 0, 0, 0.5], ["Mg", "1c", 0.5, 0.5, 0], ["Mg", "1d", 0.5, 0.5, 0.5], ["Au", "4i", 0, 0.5, 0.2715]]}}, "values": {"formation_energy_eV_per_atom": -0.633, "energy_above_hull_meV_per_atom": 38, "cohesive_energy_eV_per_atom": 3.25, "band_gap_eV": 0.0, "states_at_fermi_level_per_eV_per_atom": 0.31, "unenhanced_sommerfeld_coefficient_mJ_per_K2_per_mol_of_atoms": 0.72, "density_g_per_cm3": 9.79, "volume_Å3_per_atom": 19.11, "magnetic_order": "none", "formation_energy_with_spin_orbit_eV_per_atom": -0.637, "band_gap_with_spin_orbit_eV": 0.0, "states_at_fermi_level_with_spin_orbit_per_eV_per_atom": 0.3, "dimensions_of_bonding": 3, "is_polar": false, "nearest_neighbours_Å": {"Mg–Au": 2.83, "Ca–Au": 3.01}, "neighbours": {"Ca": "8 Au at 3.01 Å and 6 Mg (4 at 3.36 and 2 at 3.38 Å)", "Mg1": "8 Au at 2.83 Å, 4 Mg at 3.36 Å and 2 Ca at 3.38 Å", "Mg2": "8 Au at 3.01 Å, 4 Ca at 3.36 Å and 2 Mg at 3.38 Å", "Mg3": "8 Au at 2.83 Å and 6 Mg (4 at 3.36 and 2 at 3.38 Å)", "Au": "6 Mg (4 at 2.83 and 2 at 3.01 Å), 2 Ca at 3.01 Å and 5 Au (1 at 3.08 and 4 at 3.36 Å)"}, "lowest_mixture_of_other_formulas": [{"formula": "MgAu", "space_group": "Pm-3m", "share_of_atoms": 0.75, "formation_energy_eV_per_atom": -0.61, "structure_is_from": "the Materials Project"}, {"formula": "CaAu", "space_group": "P2_1/m", "share_of_atoms": 0.25, "formation_energy_eV_per_atom": -0.853, "structure_is_by_analogy": true}], "energy_above_that_mixture_meV_per_atom": 38}, "notes_on_the_results": {"notes": ["The relaxed crystal is itself among the listed phases, one from Alexandria.", "No lower state came from starting with parallel spins."]}, "run_times": {"relaxation_and_ground_state": ["The learned potential PET-MAD, first guess at the structure, which DFT may not use (8 atoms): 15 s on 4 vCPUs (AMD EPYC).", "r²SCAN single point, 5 runs (8 atoms): from 8 s (216 k-points, light settings) to 16 s (576 k-points) on 4 vCPUs (AMD EPYC), summing to 58 s.", "r²SCAN relaxation (8 atoms, 256 k-points, 4 steps): 16 s on 4 vCPUs (AMD EPYC).", "r²SCAN relaxation (8 atoms, 576 k-points, 4 steps): 11 s on 16 vCPUs (AMD EPYC).", "r²SCAN single point with band energies (8 atoms, 256 k-points, bands at 157 k-points): 17 s on 4 vCPUs (AMD EPYC).", "r²SCAN single point with density of states (8 atoms, 108 k-points, 864-point k-mesh for the density of states): 13 s on 4 vCPUs (AMD EPYC).", "r²SCAN+SOC single point with density of states (8 atoms, 108 k-points, 864-point k-mesh for the density of states): 19 s on 16 vCPUs (AMD EPYC).", "Together these used 16 vCPU-minutes."]}}